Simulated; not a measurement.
{"formula": "Ba2YAlTe5", "space_group": "Cmc2_1", "property": "band gap under pressure", "method": {"name": "r²SCAN+rVV10, from cells of slightly less and more volume with the shape and atoms relaxed, at 0 K", "program": "dft", "known_error": "In our tests of r²SCAN on nine mostly stiff crystals without moments, the gap's dE/d ln V was on average 1.0 eV from the measured one and its dE/dP 7 meV per GPa, though a soft crystal's error per GPa can be many times that."}, "notes": ["The slopes leave out spin–orbit coupling, which can change them.", "The remaining notes are on the crystal's structure and ground state.", "The gap in r²SCAN+rVV10 is typically 20 to 30% too narrow, by our tests.", "With spin–orbit coupling a gap in r²SCAN+rVV10 is usually too narrow, so it needn't be nearer the real one than the gap without."], "structure": {"cell": {"a": 4.471, "b": 20.104, "c": 14.213}, "sites": [["Ba", "4a", 0, 0.1215, 0], ["Ba", "4a", 0, 0.126, 0.3597], ["Y", "4a", 0, 0.2034, 0.6604], ["Al", "4a", 0, 0.4393, 0.2617], ["Te", "4a", 0, 0.0429, 0.6563], ["Te", "4a", 0, 0.2972, 0.0162], ["Te", "4a", 0, 0.3122, 0.3151], ["Te", "4a", 0, 0.3515, 0.6787], ["Te", "4a", 0, 0.5011, 0.4199]], "relaxed_in": "r²SCAN+rVV10", "starting_structure": "a calculated one from the Alexandria database"}, "values": {"gap_slope_with_pressure_meV_per_GPa": -114, "gap_slope_with_log_volume_eV": 3.63, "least_direct_gap_slope_with_log_volume_eV": 1.76, "hydrostatic_bulk_modulus_GPa": 31.8}, "ground_state": {"method": "r²SCAN+rVV10", "program": "dft", "energy_above_hull_meV_per_atom": 0, "band_gap_eV": 1.37, "band_gap_with_spin_orbit_eV": 1.13, "magnetic_order": "none"}, "notes_on_the_results": {"notes": ["With 2% less and more volume (steps of 0.02 in ln V), and the shape and atoms relaxed, the pressure changes by +0.67 and −0.61 GPa, which is a bulk modulus of 31.8 GPa. Each 1% of volume changes a by 0.20%, b by 0.47% and c by 0.33%.", "The r²SCAN+rVV10 gap changes by −75 meV when squeezed and by +70 meV when stretched, so dE/d ln V is 3.63 eV and dE/dP is −114.1 meV per GPa.", "The least direct gap changes by −36 meV when squeezed and by +34 meV when stretched, so its dE/d ln V is 1.76 eV and its dE/dP is −55.2 meV per GPa."]}, "run_times": {"this_property": ["r²SCAN+rVV10 relaxation in a fixed cell, 8 runs (18 atoms, 81 k-points): from 34 s (3 steps) to 86 s (4 steps) on 16 vCPUs (AMD EPYC), summing to 7.3 min.", "r²SCAN+rVV10 single point with band energies, 3 runs (18 atoms, 20 k-points, bands at 22 k-points): 17 to 18 s each on 16 vCPUs (AMD EPYC), summing to 52 s.", "Together these used 2.2 vCPU-hours."]}}